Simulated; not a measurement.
{"formula": "Cr3N2", "space_group": "C2/m", "property": "Bader charges", "method": {"name": "r²SCAN, with Bader's analysis of the density", "program": "our DFT code", "known_error": "In our tests on over 100 crystals, our DFT code's and VASP's mean charges of an element differed by 0.01 e in the median, and by about 0.3 e at most, in perchlorates, where our DFT code's match a calculation with all the electrons."}, "notes": ["Sites are numbered by element in the order of the structure's list, and are given only where an element's atoms differ by 0.05 e or more.", "A Bader charge is not an oxidation state: in a salt it's usually smaller, and in an alloy it also counts how the atoms share the space.", "Our own script averages the atoms' charges, and gives any maximum of the density on a bond between two like atoms of a non-metal or metalloid to those atoms.", "Electrons between the atoms, as in an electride, count as an atom's unless the density has a maximum there.", "The remaining notes are on the crystal's structure and ground state.", "r²SCAN can give a metal moments that are too large, or that the real one lacks, and can choose the wrong order.", "r²SCAN puts the magnetic metals Cr, Fe and Co too low in energy beside many of their compounds, so this crystal's energy above the hull may be too high."], "structure": {"cell": {"a": 13.647, "b": 2.843, "c": 7.723, "beta": 104.27}, "sites": [["Cr", "2a", 0, 0, 0], ["Cr", "4i", 0.0444, 0, 0.6663], ["Cr", "4i", 0.3046, 0, 0.3922], ["Cr", "4i", 0.3295, 0, 0.065], ["Cr", "4i", 0.367, 0, 0.7256], ["N", "4i", 0.1104, 0, 0.4662], ["N", "4i", 0.1991, 0, 0.1481], ["N", "4i", 0.4793, 0, 0.1705]], "relaxed_in": "r²SCAN", "starting_structure": "a calculated one from the Alexandria database"}, "values": {"mean_charges_e": {"Cr": 1.06, "N": -1.59}, "charges_of_unlike_sites_e": {"Cr1": 1.27, "Cr2": 1.05, "Cr3": 0.9, "Cr4": 1.04, "Cr5": 1.16, "N1": -1.55, "N2": -1.59, "N3": -1.64}, "mean_basin_volumes_Å3": {"Cr": 9.5, "N": 9.9}}, "ground_state": {"method": "r²SCAN", "program": "our DFT code", "energy_above_hull_meV_per_atom": 265, "magnetic_order": "antiferromagnetic"}, "notes_on_the_results": {"notes": ["The remaining notes are on the crystal's structure and ground state.", "Another structure of this formula, one from the Materials Project in space group I4/mmm, lies 182 meV per atom below the crystal."]}, "run_times": {"this_property": ["Our DFT code, r²SCAN single point with Bader charges (30 atoms, 324 k-points, spin-polarised): 89 s on 16 vCPUs (AMD EPYC)."]}}